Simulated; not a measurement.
{"material": "amorphous Si₉₅Ti₅ oxide", "nominal_atomic_percent": {"O": 66.67, "Si": 31.67, "Ti": 1.67}, "how_its_cells_were_made": "The learned potential PET-MAD-S 1.6 cooled 6 melts of about 99 atoms (starting temperature 4300 to 4500 K) at 95 to 99 K/ps, with its pressure corrected to DFT's, to 45% of their starting temperature, and then to 300 K in a few ps. VASP, in r²SCAN+rVV10 without spin, then relaxed each glass's atoms and volume at 0 K. Springs kept the hot anions from pairing. So fast a quench leaves more disorder than a real glass has, and the composition may really crystallise or unmix.", "cell": "Number 3 of 6. One cell's values scatter about the glass's.", "atoms_in_the_cell": {"O": 66, "Si": 31, "Ti": 2}, "structure": {"method": "A learned potential's quench, last relaxed in r²SCAN+rVV10 by our DFT code.", "cubic_cell_side_angstrom": 11.537, "positions_angstrom": {"O": [[2.33, 6.81, 3.64], [7.84, 2.15, 0.59], [8.76, 9.57, 3.65], [10.6, 7.27, 10.13], [8.27, 11.06, 10.99], [0.39, 7.81, 5.16], [4.82, 0.88, 4.95], [2.41, 5.94, 0.53], [9.06, 0.66, 4.44], [10.14, 1.19, 11.48], [6.47, 5.95, 6.98], [6.96, 4.37, 11.03], [7.95, 8.43, 10.36], [10.39, 5.11, 3.34], [1.69, 3.9, 7.97], [9.44, 3.63, 10.7], [1.8, 9.28, 3.34], [2.66, 5.94, 9.33], [10.65, 6.59, 1.15], [3.84, 10.99, 9.17], [10.5, 5.69, 5.96], [0.88, 2.74, 3.27], [5.5, 3.28, 3.47], [4.48, 4.91, 10.95], [5.68, 4.18, 8.72], [6.09, 7.81, 0.51], [10.59, 7.73, 7.46], [7.92, 3.04, 4.22], [11.5, 3.22, 0.75], [3.07, 1.06, 11.32], [2.2, 3.7, 10.54], [4.25, 10.36, 3.45], [1.37, 6.35, 7.09], [8.53, 0.01, 1.94], [0.85, 8.46, 0.09], [5.62, 9.19, 9.86], [5.88, 3.61, 6.07], [3.86, 5.17, 7.08], [8.67, 4.71, 1.43], [2.91, 2.87, 4.94], [2.84, 4.34, 2.85], [0.91, 0.92, 1.51], [1.5, 10.82, 10.34], [8.69, 7.04, 2.76], [9.9, 9.65, 9.29], [6.17, 6.56, 9.76], [9.88, 9.09, 0.36], [6.72, 5.44, 4.44], [10.07, 2.14, 2.64], [3.92, 8.33, 1.94], [2.27, 1.51, 8.93], [2.75, 10.6, 1.32], [2.85, 8.63, 5.59], [3.39, 1.42, 2.38], [5.1, 7.4, 5.46], [7.73, 7.68, 5.18], [6.73, 11.12, 3.85], [10.3, 3.12, 5.08], [5.24, 9.97, 5.81], [0.03, 2.58, 9.65], [4.19, 8.65, 7.78], [4.97, 6.13, 2.25], [0.96, 4.68, 4.86], [6.44, 8.32, 3.01], [0.84, 8.77, 8.98], [3.11, 8.72, 10.24]], "Si": [[3.16, 9.65, 2.53], [8.21, 3.71, 0.22], [10.69, 2.65, 10.98], [9.59, 5.85, 2.15], [2.41, 5.35, 7.83], [1.57, 9.19, 10.36], [2.5, 0.67, 1.26], [1.9, 3.71, 4.01], [2.69, 0.32, 9.92], [6.53, 6.64, 5.52], [6.44, 7.97, 10.5], [4.35, 8.65, 6.17], [11.51, 6.88, 6.43], [10.82, 8.35, 8.91], [10.88, 7.81, 0.12], [4.18, 9.4, 9.21], [2.9, 5.15, 10.74], [8.67, 0.73, 0.5], [1.82, 8.1, 4.46], [0.05, 2.21, 2.02], [5.29, 10.94, 4.53], [5.42, 7.65, 1.95], [10.88, 4.62, 4.81], [5.84, 5.01, 10.11], [8.97, 9.64, 10.64], [1.56, 2.93, 9.26], [8.3, 11.12, 3.48], [7.95, 8.16, 3.64], [6.54, 3.83, 4.57], [9.33, 2.24, 4.11], [5.43, 4.7, 7.21]], "Ti": [[3.14, 6.0, 2.23], [4.16, 2.13, 3.86]]}}, "density": {"method": "The volume that VASP's r²SCAN+rVV10 gave after the learned potential's quench.", "known_error": "It was 4% from the measured density (root mean square) in 45 oxide glasses and dense films.", "caution": "Some of these results are doubtful; see the notes after them.", "g_per_cm3": 2.19, "notes_on_the_results": {"caution": ["In this cell, 9.9% of the volume lies over 2.2 Å from any atom, where another cell of this glass has 4%. Such holes can put the density, the conductivity and the dielectric constants far under a dense film's."]}}, "thermal_conductivity": {"method": "Calculated by the harmonic theory of Allen and Feldman, in r²SCAN+rVV10 without spin, by our plane-wave PAW DFT code. That relaxed the cell's atoms again at its volume, to 0.003 eV/Å, and found its force constants by perturbation theory, at 500 eV and Γ. They were interpolated to 4×4×4 wavevectors, with the long-ranged forces of the Born charges. A mode's diffusivity sums its couplings to the others by the heat flux, and we gave that sum's delta function a Gaussian's standard deviation of 1.5 meV, which is four spacings of the lower half of the modes. The modes have Bose–Einstein statistics, and the structure is frozen at every temperature. Anharmonicity, the long free paths of sound waves, any electrons' heat and a film's interfaces are left out.", "known_error": "It usually reads low, and it failed its check on films. For about 55 bulk oxide glasses at room temperature, it gave a median 0.8 of the measured value, and 0.65 to 1.1 for eight in ten. About a quarter of those were measured as diffusivities, which we multiplied by our own heat capacities. For 19 oxide and nitride films the median was 0.8 too, but that range was 0.5 to 1.6, and it predicted the changes between one laboratory's films no better than assuming none. In–Zn and In–Ga–Zn oxides read 0.45 to 0.75, and no oxide of Hf or Zr could be checked. Other temperatures are nearly unchecked, and the cold values can be much lower still, as Si₃N₄'s was at 100 K.", "at_300_k_w_per_m_k": 0.901, "along_x_y_and_z_at_300_k_w_per_m_k": [0.945, 0.955, 0.803], "by_temperature_w_per_m_k": {"100 K": 0.456, "150 K": 0.629, "200 K": 0.749, "250 K": 0.835, "300 K": 0.901, "400 K": 0.992, "500 K": 1.05, "600 K": 1.09}}, "dielectric_response": {"method": "Perturbation theory in r²SCAN+rVV10 by our DFT code, on a shifted 2×2×2 mesh, with the ions' part from the harmonic modes at Γ. One soft mode can dominate that part in a cell.", "known_error": "These weren't themselves checked against measurements. In 356 oxide cells both constants were a median 2% above those of a method in VASP, whose static constant erred by about 25% against measured oxides. That one was 1.6 to 1.8 times too high for five of nine films with much La or Zr, and only 0.4 to 0.6 of the four highest measured constants, those of Nb₂O₅, SrTa₂O₆, LaLuO₃ and a bismuth borate.", "electronic_dielectric_constant": 2.17, "static_dielectric_constant": 3.87, "mean_born_charges_e": {"O": -1.62, "Si": 3.21, "Ti": 3.55}}, "run_times": ["r²SCAN+rVV10 relaxation, perturbation theory with a field and Allen–Feldman sums in our DFT code (99 atoms): 777 s on 16 vCPUs (AMD EPYC)."]}